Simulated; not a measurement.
{"formula": "CaVF6", "space_group": "P-1", "property": "Bader charges", "method": {"name": "r²SCAN+U (U = 1 eV on V), with Bader's analysis of the density", "program": "our DFT code", "known_error": "In our tests on over 100 crystals, our DFT code's and VASP's mean charges of an element differed by 0.01 e in the median, and by about 0.3 e at most, in perchlorates, where our DFT code's match a calculation with all the electrons."}, "notes": ["A Bader charge is not an oxidation state: in a salt it's usually smaller, and in an alloy it also counts how the atoms share the space.", "Our own script averages the atoms' charges, and gives any maximum of the density on a bond between two like atoms of a non-metal or metalloid to those atoms.", "The remaining notes are on the crystal's structure and ground state.", "The crystal's structure is within 0.1 Å of space group R-3.", "In our tests on five chlorides and bromides, the gap in r²SCAN with a U was up to 1.5 eV too narrow. We have tested no fluoride, whose gap may be several eV too narrow.", "r²SCAN+U can choose the wrong magnetic order, or give one to a crystal that really has none.", "A U can give moments to a compound with one d electron that really has none, as it does the metal SrVO₃, and VO₂, whose ions really pair.", "With a U, an order of the d orbitals can distort a crystal far more than it really does."], "caution": "The crystal's structure or ground state is in some doubt; see the notes after the results.", "structure": {"cell": {"a": 5.362, "b": 5.362, "c": 5.699, "alpha": 62.45, "beta": 62.12, "gamma": 60.53}, "sites": [["Ca", "1a", 0, 0, 0], ["V", "1h", 0.5, 0.5, 0.5], ["F", "2i", 0.1621, 0.7211, 0.7267], ["F", "2i", 0.2832, 0.6158, 0.2721], ["F", "2i", 0.3909, 0.167, 0.7203]], "relaxed_in": "r²SCAN+U (U = 1 eV on V)", "starting_structure": "a calculated one from the Open Quantum Materials Database"}, "values": {"mean_charges_e": {"Ca": 1.73, "V": 2.47, "F": -0.7}, "mean_basin_volumes_Å3": {"Ca": 12.1, "V": 6.4, "F": 16.4}}, "ground_state": {"method": "r²SCAN+U", "program": "our DFT code", "energy_above_hull_meV_per_atom": 0, "magnetic_order": "ferromagnetic", "kind_of_order_is_decided_in_this_method": false}, "notes_on_the_results": {"notes": ["The basins leave out 3% of the cell, where the density is under 0.001 electrons per bohr³.", "The remaining notes are on the crystal's structure and ground state.", "The crystal's relaxation moved far from the starting structure.", "The crystal's relaxation began in space group Fm-3m with 8 atoms in the primitive cell, and didn't keep that symmetry.", "The magnetic order is undecided, since the lowest states are too close to rank with confidence.", "The gap depends on the order: in r²SCAN+U and on the same k-points, another state, with opposed spins and no net moment, has a gap that is 0.07 eV wider."]}, "run_times": {"this_property": ["Our DFT code, r²SCAN+U single point with Bader charges (8 atoms, 392 k-points, spin-polarised): 31 s on 16 vCPUs (AMD EPYC)."]}}